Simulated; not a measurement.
{"formula": "Sr2BiRuO6", "space_group": "C2/m", "property": "band gap", "method": {"name": "HSE06, without phonons or spin–orbit coupling", "program": "dft", "known_error": "In our one test on a magnet of a 4d or 5d metal HSE06's gap was about 2 eV wider than the measured one, and in 44 magnetic insulators of 3d metals it missed by 0.7 eV on average."}, "notes": ["Whether the gap is direct is judged in the zone of the magnetic cell, which is twice as large as the crystal's primitive cell and folds its bands.", "Spin–orbit coupling, which is left out, may change this gap.", "The remaining notes are on the crystal's structure and ground state.", "The magnetic orders were compared without spin–orbit coupling, which is strong on Ru, and can change which is lowest.", "r²SCAN can choose the wrong magnetic order, or give one to a crystal that really has none."], "structure": {"cell": {"a": 10.013, "b": 5.824, "c": 5.936, "beta": 124.28}, "sites": [["Sr", "4i", 0.2449, 0, 0.7297], ["Bi", "2a", 0, 0, 0], ["Ru", "2d", 0, 0.5, 0.5], ["O", "4i", 0.274, 0, 0.179], ["O", "8j", 0.055, 0.2646, 0.3289]], "relaxed_in": "r²SCAN", "starting_structure": "a calculated one, made by putting other elements into a structure from the Materials Project or the Crystallography Open Database and relaxing it with the learned potential PET-OMat"}, "values": {"band_gap_eV": 1.28, "gap_type": "indirect", "least_direct_gap_eV": 1.34, "band_gap_with_spin_orbit_eV": null}, "ground_state": {"method": "r²SCAN", "program": "dft", "energy_above_hull_meV_per_atom": 35, "band_gap_eV": 0.69, "band_gap_with_spin_orbit_eV": 0.57, "magnetic_order": "antiferromagnetic"}, "notes_on_the_results": {"notes": ["HSE06 with spin–orbit coupling isn't set up here for magnets. The change that the coupling makes in r²SCAN would leave a gap of 1.16 eV, but what it does to this partly filled shell there needn't hold in HSE06."]}, "run_times": {"this_property": ["HSE06 single point with band energies (20 atoms, 24 k-points, bands at 5 k-points, spin-polarised): 41 s on 16 vCPUs (AMD EPYC)."]}}